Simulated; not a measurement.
{"formula": "CH7CuN9", "space_group": "C2/c", "property": "relaxed structure and formation energy", "method": {"name": "r²SCAN+rVV10", "program": "dft", "known_error": "On molecular and organic crystals with hydrogen in our tests, none with a Hubbard U, it put 14 formation energies 0.1 eV per atom below their measured enthalpies, and made volumes 5% too small, on average. Its competing phases and elements may have used one too. Put on one zero, their energies agreed within 0.13 meV per atom in nine of ten, but about one magnetic run in fifty ended in another state."}, "notes": ["The hull is built from a list of measured and predicted phases of these elements, in the same method. Most of those were relaxed by a learned potential and then loosely by DFT, which in a few left the potential's cell as it was.", "In our tests the cohesive energies of 22 transition metals missed by 0.4 eV per atom on average, and a compound carries its elements' errors in proportion.", "The formation energy leaves out zero-point energy, which matters with so much hydrogen, and in our tests those of compounds rich in N–H bonds lay 0.06 to 0.19 eV per atom below their measured enthalpies.", "An organic compound can lie far above the hull and still keep, since its bonds change only over high barriers.", "The groups are judged by their atoms' distances, and leave out bonds to metals.", "A label such as N1 counts that element's sites, in the structure's order.", "The formation energy is relative to fcc Cu, graphite, N₂ molecules and H₂ molecules.", "Our list of phases has no other structure of this formula, so none was compared.", "r²SCAN makes azides too stable beside N₂. In our tests without dispersion, 11 metal azides all came out below their measured formation enthalpies (Gray and Waddington, 1956, Proc. R. Soc. Lond. A 235, 106), by 0.5 to 1.1 eV for each N₃ group. So an azide can seem stable though the real one would release energy by giving off N₂.", "Without a U, the gap in r²SCAN+rVV10 of a compound with moments on an open d shell can be several times too narrow.", "r²SCAN+rVV10 can choose the wrong magnetic order, or give one to a crystal that really has none."], "structure": {"cell": {"a": 11.586, "b": 5.663, "c": 10.769, "beta": 114.98}, "sites": [["Cu", "4c", 0.25, 0.25, 0], ["C", "4e", 0, 0.7717, 0.25], ["N", "4a", 0, 0, 0], ["N", "8f", 0.0544, 0.4125, 0.3036], ["N", "8f", 0.0913, 0.3629, 0.8392], ["N", "8f", 0.1111, -0.0008, 0.0646], ["N", "8f", 0.2379, 0.4847, 0.6167], ["H", "4e", 0, 0.9619, 0.25], ["H", "8f", 0.1535, 0.3965, 0.5765], ["H", "8f", 0.1949, 0.1415, 0.3715], ["H", "8f", 0.2548, 0.463, 0.2135]], "relaxed_in": "r²SCAN+rVV10", "before_relaxation": {"source": "a measured one from the Crystallography Open Database", "space_group": "C2/c", "cell": {"a": 11.804, "b": 5.718, "c": 10.984, "beta": 115.84}, "sites": [["Cu", "4c", 0.25, 0.25, 0], ["C", "4e", 0, 0.7742, 0.25], ["N", "4a", 0, 0, 0], ["N", "8f", 0.0541, 0.4164, 0.3028], ["N", "8f", 0.0911, 0.3585, 0.8384], ["N", "8f", 0.111, 0.0007, 0.0637], ["N", "8f", 0.2306, 0.4942, 0.6152], ["H", "4e", 0, 0.9369, 0.25], ["H", "8f", 0.1622, 0.4103, 0.5662], ["H", "8f", 0.2019, 0.098, 0.355], ["H", "8f", 0.2229, 0.4429, 0.1853]]}}, "values": {"formation_energy_eV_per_atom": -0.004, "energy_above_hull_meV_per_atom": 209, "cohesive_energy_eV_per_atom": 3.97, "band_gap_eV": 1.15, "gap_is_direct": false, "least_direct_gap_eV": 1.23, "density_g_per_cm3": 2.16, "volume_Å3_per_atom": 8.89, "magnetic_order": "antiferromagnetic", "kind_of_order_is_decided_in_this_method": true, "net_moment_μB_per_formula_unit": 0.0, "covalent_groups_of_non_metals_per_formula_unit": {"CHN4": 1, "N3": 1, "NH3": 2}, "dimensions_of_bonding": 3, "is_polar": false, "nearest_neighbours_Å": {"N–H": 1.02, "C–H": 1.08, "N–N": 1.18, "C–N": 1.33, "Cu–N": 2.0}, "neighbours": {"Cu": "6 N (2 at 2.00, 2 at 2.02 and 2 at 2.46 Å) [CuN₆ octahedron, uneven bonds]", "C": "1 H at 1.08 Å and 2 N at 1.33 Å (N–C–N 110°)", "N1": "2 N at 1.18 Å (180° apart)", "N2": "2 N at 1.30 and 1.34 Å (109° apart)", "N3": "1 C at 1.33 Å, 1 N at 1.34 Å (C–N–N 106°) and 1 Cu at 2.02 Å", "N4": "1 N at 1.18 Å and 1 Cu at 2.46 Å (N–N–Cu 121°)", "N5": "3 H at 1.02 Å and 1 Cu at 2.00 Å", "H1": "1 C at 1.08 Å", "H2": "1 N at 1.02 Å, facing 1 N at 2.29 Å (N–H···N 131°)", "H3 and H4": "1 N at 1.02 Å, facing 1 N at 2.13 to 2.24 Å (N–H···N 144 to 167°)"}, "lowest_mixture_of_other_formulas": [{"formula": "NH3", "space_group": "P2_13", "share_of_atoms": 0.37, "formation_energy_eV_per_atom": -0.365, "structure_is_from": "the Materials Project"}, {"formula": "N2", "space_group": "P4_2/mnm", "share_of_atoms": 0.296, "formation_energy_eV_per_atom": -0.047, "structure_is_from": "the Materials Project"}, {"formula": "C3H6N6", "space_group": "P2_1/c", "share_of_atoms": 0.278, "formation_energy_eV_per_atom": -0.23}, {"formula": "Cu", "share_of_atoms": 0.056}], "energy_above_that_mixture_meV_per_atom": 209}, "measured": ["Measured at an unlisted temperature: a = 11.804 Å, b = 5.718 Å, c = 10.984 Å and β = 115.84° (Xie et al., CrystEngComm, 2015; COD 7220387). The relaxed volume is 4.0% smaller. In the measured cell, the relaxed fractional coordinates put every atom but H within 0.10 Å of its measured place, and every H within 0.39 Å. A measured place of H is often rough, above all where it was found with X-rays, which hardly see H and put it too near the atom that it is bonded to.", "Measured: volume 9.27 Å³/atom (293 K, diffraction)."], "notes_on_the_results": {"notes": ["DFT reaches this structure both by itself and after a learned potential has taken the relaxation's first steps. No distortion of lower symmetry was looked for, except any that an order of spins or orbitals brings, so the crystal may be unstable against one.", "The relaxed crystal is itself among the listed phases, and the Materials Project or the COD lists a sample in its space group.", "The band gap is indirect, from Γ to the zone-boundary point k = (1, 0, 0). The least direct gap lies at a point near k = (0.22, 0.22, −0.34). Here k is in the reciprocal axes of the conventional cell."]}, "run_times": {"relaxation_and_ground_state": ["The learned potential PET-MAD, first guess at the structure, which DFT may not use (36 atoms): 15 s on 4 vCPUs (Intel Xeon).", "r²SCAN+rVV10 single point, 17 runs (spin-polarised): from 6 s (36 atoms, 24 k-points, light settings) to 24 s (36 atoms, 120 k-points) on 16 vCPUs, summing to 3.5 min.", "r²SCAN+rVV10 single point (36 atoms, 24 k-points, light settings): 8 s on 4 vCPUs (AMD EPYC).", "r²SCAN+rVV10 relaxation, 2 runs (36 atoms, 30 k-points, spin-polarised): 21 s (9 steps) and 26 s (12 steps) on 16 vCPUs (AMD EPYC).", "r²SCAN+rVV10 single point with band energies, 4 runs (36 atoms, 120 k-points, spin-polarised): from 26 s (bands at 23 k-points) to 51 s (bands at 130 k-points) on 16 vCPUs (AMD EPYC), summing to 2.5 min.", "Together these used 1.8 vCPU-hours."]}}